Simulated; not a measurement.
{"formula": "Hf3BN2", "space_group": "Immm", "property": "surface energy and work function", "of": {"face": "(0 1 1)", "terminations": ["N, with Hf at 0.69 Å and N at 1.38 Å beneath it as cut", "Hf, with B at 0.70 Å beneath it as cut"]}, "method": {"name": "r²SCAN on a slab", "program": "dft", "known_error": "In our r²SCAN tests, work functions were 0.2 eV too low on average and up to 0.7 (37 faces of 16 crystals), and five elements' mean surface energies within 21% of measurement; compounds' are untested."}, "notes": ["The surface stress is rough: in our test on one face of a metal, it went from 0.8 to 1.9 N/m with the mesh and the thickness.", "The cut breaks 39.4 Hf–Hf (3.25 to 3.27 Å), 22.5 Hf–N (2.30 to 2.31 Å) and 5.6 Hf–B (2.30 Å) bonds per nm², for the two new faces together.", "The slab's two sides differ, so its energy and stress are their means, and any pair of numbers is in the order of the terminations.", "The slab is bare and stoichiometric. A learned potential (PET-OMat) chose its cut and starting positions, from which r²SCAN relaxed it, with its middle held. A reconstruction may have been missed, and no other thickness was tried.", "The values leave out spin–orbit coupling."], "values": {"mean_surface_energy_J_per_m2": 2.62, "work_function_eV": [4.15, 3.11], "mean_tensile_surface_stress_averaged_over_directions_N_per_m": 0.9, "outer_atoms_move_out_from_slab_middle_A": [{"N": -0.26}, {"Hf": -0.15}]}, "structure": {"cell": {"a": 3.274, "b": 4.604, "c": 9.823}, "sites": [["Hf", "2a", 0, 0, 0], ["Hf", "4i", 0, 0, 0.3318], ["B", "2d", 0.5, 0, 0.5], ["N", "4j", 0.5, 0, 0.1652]], "relaxed_in": "r²SCAN", "starting_structure": "a calculated one from the Alexandria database", "slab": {"atoms": 24, "thickness_A": 16.7, "surface_cell": {"a": 3.27, "b": 5.67, "gamma": 73.2}}}, "ground_state": {"method": "r²SCAN", "program": "dft", "energy_above_hull_meV_per_atom": 10, "magnetic_order": "none"}, "notes_on_the_results": {"notes": ["Another cut of this face gives 2.67 J/m²."]}, "run_times": {"this_property": ["The learned potential PET-OMat, first guess at the structure, which DFT may not use (6 atoms): 8 s on 4 vCPUs (AMD EPYC).", "The learned potential PET-OMat, screening and relaxations of candidate slabs, 3 runs (at most 112 atoms): from 31 s (1 face) to 2.0 min (14 faces) on 16 vCPUs, summing to 3.1 min.", "r²SCAN relaxation in a fixed cell (30 atoms, 44 k-points, cell with vacuum, 6 steps): 35 s on 16 vCPUs (AMD EPYC).", "r²SCAN single point, 2 runs: 1.7 min (6 atoms, 2,958 k-points) and 2.3 min (30 atoms, 102 k-points, cell with vacuum) on 4 vCPUs (Intel Xeon).", "r²SCAN relaxation in a fixed cell, 3 runs (cell with vacuum): from 16 s (18 atoms, 88 k-points, 4 steps) to 2.2 min (48 atoms, 42 k-points, 5 steps) on 16 vCPUs (AMD EPYC), summing to 3.8 min.", "r²SCAN single point, 6 runs: from 19 s (6 atoms, 2,720 k-points) to 2.9 min (48 atoms, 90 k-points, cell with vacuum) on 16 vCPUs (AMD EPYC), summing to 6.7 min.", "Together these used 4.1 vCPU-hours.", "These runs were for 4 cuts of its faces together."]}}